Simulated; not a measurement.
{"material": "amorphous SiO₂/largely crystalline HfO₂ with an oxide layer of 75% La and 25% Rb", "family": "dipole layers between amorphous silica and largely crystalline hafnia", "design": {"dopant": "Rb", "codopant": "La", "share": 75}, "added_cations_1e14_per_cm2": {"La": 5.44, "Rb": 1.81}, "method": "Learned potentials made this structure. NEP89 quenched the two films, and PET-MAD relaxed them, and then, with every mass set to 25 u, melted the middle of the stack at 5000 K, held it at 3200 K for 4.5 ps, cooled it to 1400 K in 9 ps and then to 100 K, and relaxed it. r²SCAN at 500 eV (PAW, Γ point, dipole correction) then relaxed it for up to 12 steps, towards 0.12 eV/Å. Atoms tagged 0 stayed where the potentials put them, and those tagged 2 moved as one body. The undoped stacks' and crystalline oxides' values were calculated beforehand in the DFT code, with the same PAW files. A threshold shift is the vacuum step of a blank, which is the same stack with a layer of HfO₂, less this stack's.", "check_against_measurements": "This method missed its check: for six elements, differences between mean shifts were 0.32 V off, where 0.25 was allowed and predicting no change gives 0.44. That supports a large change's direction, and not its size. The other quantities are unchecked. No measured shift was compared for Rb.", "limits": "There is no silicon channel, gate metal or fixed charge, and the layer was put at the interface by hand. The potentials have no explicit long-range electrostatics. PET-MAD's energies favour large dipoles more than r²SCAN's do, so it probably exaggerates differences between layers. The slab's free faces can set its gap. The melt's height is fixed by an assumed volume for each oxide, which the added thickness mostly repeats.", "note": "This is one small glass. Its step scatters from glass to glass by 0.6 to 1.2 V, depending on the layer, so only the mean of many is a prediction. A state's shares are as the DFT code divides it among the atoms, and another division would give other shares.", "zero_of_the_shifts": "The blank only adds HfO₂ to HfO₂, which should shift nothing, yet its vacuum step lies 0.26 ± 0.05 V from that of the stack with no layer, for an unknown cause. So the zero of these shifts is unsure by about that much, and those from the blank were mostly more negative than the measured ones.", "threshold_shift_of_all_cells_V": {"mean": -1.153, "standard_error": 0.085, "cells": 126, "mean_from_the_stack_with_no_layer": -0.885}, "r2SCAN": {"vacuum_step_hafnia_less_silica_eV": 0.958, "slab_gap_eV": 3.19, "highest_filled_state_shares": {"O": 0.96, "Si": 0.0, "Hf": 0.04, "La": 0.0, "Rb": 0.0}, "lowest_empty_state_shares": {"O": 0.67, "Si": 0.31, "Hf": 0.0, "La": 0.01, "Rb": 0.0}, "threshold_shift_V": -1.926, "largest_force_left_eV_per_angstrom": 0.082, "dopants": {"La": {"effective_coordination_number": 5.4, "oxygen_bond_angstrom": 2.431, "share_of_its_oxygens_on_Si": 0.34, "share_of_its_oxygens_on_Hf": 0.83}, "Rb": {"effective_coordination_number": 7.26, "oxygen_bond_angstrom": 2.852, "share_of_its_oxygens_on_Si": 0.41, "share_of_its_oxygens_on_Hf": 0.71}}, "Si_O_Si_bridges": 44, "oxygens_on_one_Si": 9, "O_O_bonds": 0}, "structure_from_the_learned_potentials": {"cell_angstrom": [10.5, 10.5, 30.0], "elements": "O O O Si O O Si O O Si Si Si O O Si Si O Si O Si O Si Si Si O O Si O Si O O O Si Si O O Si O O Si O O Si O O O O O O O O O O Si O Si Si O O Si O O O O O O O O Si O O O O Hf Hf O O O O O O O O Hf Hf O O Hf O O O Hf O O O O Hf Hf O O O O Hf O Hf O O O Hf O Hf Hf O O O O O Hf Hf Hf O O O Hf Hf O O Hf O Hf O O O Hf O Hf O O O O Hf O Hf O La O La O La O O O Rb O O La O O La O La Rb", "tags": "011011110011110001000010000011011101011110111101000011001110011110001010212112212221211212111111112222111222212212111221122122111222221121122211111111111111111111", "positions_angstrom": [[9.99, 1.163, 5.578], [6.852, 1.17, 11.07], [4.11, 7.827, 13.593], [6.334, 0.602, 7.367], [10.441, 8.395, 9.531], [9.048, 7.211, 11.96], [10.259, 7.63, 12.967], [0.658, 10.411, 11.061], [8.33, 4.993, 8.07], [7.31, 4.896, 9.334], [0.484, 2.971, 9.382], [4.171, 8.632, 9.98], [7.481, 9.019, 10.799], [0.374, 6.562, 14.002], [10.016, 8.405, 7.958], [2.273, 7.023, 7.188], [2.165, 5.665, 6.29], [7.607, 7.443, 11.285], [5.89, 4.426, 8.654], [10.462, 2.546, 6.367], [2.137, 4.033, 8.359], [7.879, 7.685, 6.144], [3.947, 4.187, 11.889], [8.198, 4.75, 6.453], [9.816, 9.944, 7.457], [5.176, 10.099, 6.815], [4.969, 8.501, 7.037], [7.59, 0.715, 6.349], [6.691, 2.766, 11.45], [7.32, 6.341, 10.113], [8.616, 7.689, 7.582], [6.742, 1.057, 18.211], [1.768, 2.773, 13.893], [1.073, 8.929, 10.572], [2.608, 6.528, 8.713], [7.536, 3.721, 10.431], [9.007, 10.452, 6.132], [2.546, 1.846, 14.995], [2.89, 3.622, 12.979], [6.574, 10.284, 10.278], [1.073, 1.772, 12.777], [3.49, 7.952, 6.593], [4.072, 2.735, 15.776], [0.996, 8.011, 11.913], [10.008, 2.268, 10.565], [5.09, 3.182, 11.384], [8.546, 9.016, 5.38], [0.822, 3.834, 14.586], [6.987, 0.029, 8.732], [0.841, 7.789, 7.237], [8.214, 6.169, 5.61], [1.482, 3.083, 6.006], [4.362, 7.395, 10.982], [4.915, 7.052, 12.46], [6.249, 7.796, 6.299], [5.566, 3.624, 7.255], [2.072, 5.166, 9.508], [6.511, 7.282, 12.474], [1.813, 2.188, 10.098], [2.477, 4.132, 6.774], [10.492, 2.224, 7.949], [7.251, 2.917, 12.933], [4.997, 9.934, 10.529], [2.577, 8.992, 9.931], [4.982, 1.985, 14.602], [5.664, 2.043, 7.567], [4.088, 3.887, 6.627], [4.992, 8.235, 8.626], [0.821, 1.502, 11.204], [6.736, 4.058, 6.206], [3.084, 4.884, 10.709], [9.41, 3.754, 6.023], [3.598, 0.433, 22.606], [6.625, 0.373, 20.164], [2.185, 5.69, 23.091], [7.202, 3.88, 18.687], [1.903, 5.593, 20.945], [8.806, 2.191, 24.57], [8.808, 9.187, 24.571], [0.087, 8.025, 19.627], [1.07, 0.44, 22.805], [6.321, 3.941, 22.806], [0.748, 9.191, 24.617], [5.451, 2.733, 18.372], [10.102, 0.439, 24.198], [9.908, 4.812, 19.514], [8.763, 0.146, 19.382], [2.186, 9.19, 23.091], [2.26, 2.235, 20.951], [8.807, 5.691, 24.573], [5.009, 9.626, 19.921], [1.151, 3.835, 20.21], [4.558, 4.533, 18.541], [9.986, 2.031, 17.307], [10.047, 2.541, 20.631], [7.832, 1.156, 15.508], [4.653, 8.505, 18.132], [6.954, 2.774, 14.92], [8.85, 7.434, 22.613], [3.556, 9.187, 24.564], [8.85, 0.435, 22.614], [0.748, 2.191, 24.618], [3.1, 5.488, 17.601], [7.46, 9.252, 21.044], [8.35, 3.875, 20.354], [6.322, 0.442, 22.805], [3.597, 3.937, 22.607], [1.069, 3.94, 22.803], [4.85, 7.44, 24.192], [4.858, 1.692, 19.986], [7.438, 9.191, 23.098], [2.184, 2.191, 23.09], [6.411, 7.513, 18.547], [5.996, 2.19, 24.619], [2.294, 9.263, 21.047], [1.875, 9.114, 15.658], [9.18, 6.724, 16.72], [4.849, 0.439, 24.191], [10.102, 3.939, 24.196], [0.025, 7.972, 15.885], [5.161, 9.399, 16.461], [1.071, 7.439, 22.804], [6.323, 7.441, 22.807], [10.144, 0.62, 20.674], [4.85, 3.939, 24.191], [5.996, 5.689, 24.619], [1.446, 6.319, 16.463], [8.61, 0.681, 17.303], [9.869, 9.673, 16.825], [7.436, 2.191, 23.097], [3.555, 2.188, 24.561], [3.557, 5.691, 24.562], [0.75, 5.689, 24.617], [10.102, 7.439, 24.196], [4.465, 6.696, 16.684], [1.754, 7.518, 20.314], [3.599, 7.435, 22.606], [7.411, 2.108, 20.984], [3.136, 9.985, 18.352], [8.847, 3.938, 22.614], [7.437, 5.69, 23.099], [5.996, 9.192, 24.618], [3.238, 0.402, 20.186], [1.733, 4.082, 18.35], [1.508, 0.564, 17.131], [5.642, 3.473, 16.355], [10.179, 4.474, 16.7], [1.147, 0.541, 19.461], [2.552, 5.98, 14.433], [9.797, 8.727, 14.059], [4.611, 5.447, 12.708], [3.106, 7.155, 18.89], [8.858, 0.461, 13.031], [8.05, 4.252, 15.649], [0.528, 4.628, 9.857], [8.41, 7.513, 19.917], [3.871, 1.927, 17.191], [3.333, 4.231, 15.811], [3.94, 9.905, 14.842], [7.58, 5.596, 20.984], [6.658, 5.724, 17.027], [4.908, 5.764, 20.817]]}, "structure_after_r2SCAN": {"cell_angstrom": [10.5, 10.5, 30.0], "elements": "O O O Si O O Si O O Si Si Si O O Si Si O Si O Si O Si Si Si O O Si O Si O O O Si Si O O Si O O Si O O Si O O O O O O O O O O Si O Si Si O O Si O O O O O O O O Si O O O O Hf Hf O O O O O O O O Hf Hf O O Hf O O O Hf O O O O Hf Hf O O O O Hf O Hf O O O Hf O Hf Hf O O O O O Hf Hf Hf O O O Hf Hf O O Hf O Hf O O O Hf O Hf O O O O Hf O Hf O La O La O La O O O Rb O O La O O La O La Rb", "tags": "011011110011110001000010000011011101011110111101000011001110011110001010212112212221211212111111112222111222212212111221122122111222221121122211111111111111111111", "positions_angstrom": [[9.99, 1.163, 5.578], [6.86, 1.155, 11.053], [4.177, 7.83, 13.56], [6.334, 0.602, 7.367], [10.446, 8.391, 9.518], [9.104, 7.155, 11.904], [10.313, 7.55, 12.947], [0.677, 10.403, 11.005], [8.33, 4.993, 8.07], [7.31, 4.896, 9.334], [0.482, 2.971, 9.388], [4.185, 8.619, 9.99], [7.494, 8.995, 10.79], [0.474, 6.483, 13.944], [10.016, 8.405, 7.958], [2.273, 7.023, 7.188], [2.165, 5.665, 6.29], [7.652, 7.416, 11.28], [5.89, 4.426, 8.654], [10.462, 2.546, 6.367], [2.137, 4.033, 8.359], [7.879, 7.685, 6.144], [3.954, 4.164, 11.887], [8.198, 4.75, 6.453], [9.816, 9.944, 7.457], [5.176, 10.099, 6.815], [4.969, 8.501, 7.037], [7.59, 0.715, 6.349], [6.696, 2.754, 11.423], [7.323, 6.34, 10.089], [8.616, 7.689, 7.582], [6.801, 0.884, 18.088], [1.796, 2.726, 13.881], [1.091, 8.914, 10.56], [2.608, 6.528, 8.713], [7.549, 3.695, 10.388], [9.007, 10.452, 6.132], [2.58, 1.737, 14.923], [2.911, 3.574, 12.955], [6.588, 10.265, 10.282], [1.094, 1.739, 12.742], [3.49, 7.952, 6.593], [4.108, 2.585, 15.684], [1.026, 7.995, 11.882], [10.017, 2.259, 10.556], [5.101, 3.175, 11.336], [8.546, 9.016, 5.38], [0.812, 3.726, 14.59], [6.987, 0.029, 8.732], [0.841, 7.789, 7.237], [8.214, 6.169, 5.61], [1.482, 3.083, 6.006], [4.406, 7.372, 10.965], [4.961, 7.023, 12.444], [6.249, 7.796, 6.299], [5.566, 3.624, 7.255], [2.075, 5.163, 9.516], [6.56, 7.229, 12.465], [1.817, 2.183, 10.065], [2.477, 4.132, 6.774], [10.492, 2.224, 7.949], [7.282, 2.908, 12.884], [5.008, 9.926, 10.521], [2.596, 8.975, 9.912], [5.012, 1.83, 14.493], [5.664, 2.043, 7.567], [4.088, 3.887, 6.627], [4.992, 8.235, 8.626], [0.838, 1.489, 11.183], [6.736, 4.058, 6.206], [3.091, 4.87, 10.7], [9.41, 3.754, 6.023], [3.75, 0.205, 22.482], [6.726, 0.163, 20.044], [2.338, 5.462, 22.966], [7.276, 3.666, 18.578], [2.01, 5.345, 20.816], [8.959, 1.963, 24.446], [8.96, 8.959, 24.447], [0.185, 7.81, 19.524], [1.223, 0.212, 22.681], [6.474, 3.713, 22.682], [0.901, 8.963, 24.493], [5.515, 2.526, 18.281], [10.254, 0.211, 24.073], [10.003, 4.572, 19.357], [8.818, -0.063, 19.218], [2.339, 8.961, 22.967], [2.399, 2.031, 20.817], [8.96, 5.463, 24.448], [5.105, 9.42, 19.809], [1.25, 3.586, 20.123], [4.659, 4.365, 18.432], [10.024, 1.858, 17.233], [10.15, 2.308, 20.522], [7.879, 1.004, 15.377], [4.69, 8.311, 18.077], [7.0, 2.633, 14.852], [9.002, 7.206, 22.489], [3.709, 8.959, 24.44], [9.002, 0.207, 22.49], [0.9, 1.962, 24.494], [3.131, 5.266, 17.594], [7.61, 9.048, 20.906], [8.454, 3.65, 20.224], [6.475, 0.214, 22.681], [3.749, 3.709, 22.483], [1.221, 3.712, 22.678], [5.002, 7.212, 24.068], [4.959, 1.484, 19.886], [7.59, 8.963, 22.974], [2.337, 1.963, 22.966], [6.413, 7.26, 18.457], [6.148, 1.962, 24.495], [2.446, 9.02, 20.924], [1.935, 8.886, 15.608], [9.185, 6.612, 16.722], [5.002, 0.211, 24.067], [10.254, 3.711, 24.072], [0.064, 7.816, 15.858], [5.3, 9.164, 16.414], [1.224, 7.211, 22.68], [6.475, 7.213, 22.683], [10.152, 0.385, 20.569], [5.002, 3.711, 24.067], [6.149, 5.461, 24.495], [1.444, 6.15, 16.494], [8.656, 0.516, 17.182], [9.94, 9.541, 16.735], [7.589, 1.963, 22.973], [3.707, 1.96, 24.437], [3.709, 5.463, 24.438], [0.902, 5.46, 24.493], [10.254, 7.211, 24.072], [4.378, 6.489, 16.5], [1.825, 7.288, 20.258], [3.751, 7.207, 22.482], [7.554, 1.866, 20.857], [3.225, 9.819, 18.23], [8.999, 3.71, 22.49], [7.589, 5.462, 22.975], [6.149, 8.964, 24.494], [3.319, 0.194, 20.102], [1.83, 3.794, 18.256], [1.541, 0.413, 17.097], [5.675, 3.287, 16.259], [10.206, 4.329, 16.705], [1.214, 0.3, 19.422], [2.699, 6.031, 14.554], [9.8, 8.618, 14.032], [4.64, 5.424, 12.684], [3.19, 6.944, 18.833], [8.927, 0.365, 12.988], [8.084, 4.094, 15.59], [0.527, 4.628, 9.841], [8.49, 7.273, 19.751], [3.935, 1.722, 17.072], [3.376, 4.074, 15.732], [4.027, 9.857, 14.9], [7.711, 5.373, 20.858], [6.645, 5.549, 16.911], [5.048, 5.567, 20.713]]}, "run_times": ["melt and quench of 2 cells with the learned potential PET-MAD, 64 runs (162 atoms): 1,971 to 5,144 s each on 4 vCPUs (AMD EPYC, Intel Xeon).", "r²SCAN relaxation, 126 runs (162 atoms): 99 to 1,410 s each on 16 vCPUs (AMD EPYC, Intel Xeon).", "HSE06 single point, 4 runs (162 atoms): 381 to 1,614 s each on 16 vCPUs (AMD EPYC, Intel Xeon)."]}